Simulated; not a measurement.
{"formula": "ScZrAl2", "space_group": "Pmma", "property": "Bader charges", "method": {"name": "r²SCAN, with Bader's analysis of the density", "program": "our DFT code", "known_error": "In our tests on over 100 crystals, our DFT code's and VASP's mean charges of an element differed by 0.01 e in the median, and by about 0.3 e at most, in perchlorates, where our DFT code's match a calculation with all the electrons."}, "notes": ["A Bader charge is not an oxidation state: in a salt it's usually smaller, and in an alloy it also counts how the atoms share the space.", "Our own script averages the atoms' charges, and gives any maximum of the density on a bond between two like atoms of a non-metal or metalloid to those atoms.", "Electrons between the atoms, as in an electride, count as an atom's unless the density has a maximum there."], "caution": "The crystal's structure or ground state is in some doubt; see the notes after the results.", "structure": {"cell": {"a": 6.328, "b": 3.015, "c": 8.111}, "sites": [["Sc", "2e", 0.25, 0, 0.0198], ["Zr", "2e", 0.25, 0, 0.4792], ["Al", "4j", 0.0351, 0.5, 0.7491]], "relaxed_in": "r²SCAN", "starting_structure": "a calculated one from the Alexandria database"}, "values": {"mean_charges_e": {"Sc": 1.26, "Zr": 0.82, "Al": -1.04}, "mean_basin_volumes_Å3": {"Sc": 12.9, "Zr": 17.7, "Al": 23.4}}, "ground_state": {"method": "r²SCAN", "program": "our DFT code", "energy_above_hull_meV_per_atom": 36, "magnetic_order": "ferromagnetic", "kind_of_order_is_decided_in_this_method": false}, "notes_on_the_results": {"notes": ["The remaining notes are on the crystal's structure and ground state.", "The magnetic order is undecided, since the lowest states are too close to rank with confidence. DFT often gives a metal weak moments that the real one lacks, so this one's may not be real."]}, "run_times": {"this_property": ["Our DFT code, r²SCAN single point with Bader charges (8 atoms, 576 k-points, spin-polarised): 36 s on 16 vCPUs (Intel Xeon)."]}}